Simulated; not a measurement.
{"formula": "C6H10Cl2CuN14", "space_group": "P2_1/c", "property": "electric field gradients and quadrupole couplings", "method": {"name": "r²SCAN+rVV10", "program": "dft", "known_error": "In our tests on 74 crystals, none a known magnet or with a U, 83 quadrupole couplings lay typically 10% from the measured ones, but small ones can be far off, and in four salts with nearly degenerate d orbitals Fe's Mössbauer splittings were mostly 1.6 to 3 times too large."}, "notes": ["The gradients are for atoms at rest. Vzz is the tensor's principal value of largest size. A coupling is the size of eQVzz/h, for the isotope's tabulated quadrupole moment Q (Stone, IAEA, INDC(NDS)-0833, 2021). A site's number counts its element's sites in the structure's order.", "The gradients are those of the magnetic state, whose order, uneven filling of the orbitals or slight distortion can give a site a gradient or an asymmetry that the structure's symmetry forbids. Where it makes a site's atoms differ, the largest is given. An NQR line leaves out the hyperfine field of that order, which would split it.", "Our tests had no ²H, and no ¹⁴N in a molecule. Where water or a CH₃, NH₃ or NH₄ group turns, a measured coupling is an average, and can be far smaller.", "The remaining notes are on the crystal's structure and ground state.", "Without a U, the gap in r²SCAN+rVV10 of a compound with moments on an open d shell can be several times too narrow.", "r²SCAN+rVV10 can choose the wrong magnetic order, or give one to a crystal that really has none."], "caution": "Some of these results are doubtful; see the notes after them.", "values": {"sites": {"Cu": {"Vzz_1e21_V_per_m2": -10.1, "asymmetry": 0.03, "Vzz_axis": "at 90° to its shortest bond (to N)", "isotope": "63Cu", "quadrupole_coupling_size_MHz": 53.8, "highest_NQR_line_MHz": 26.9}, "C1": {"Vzz_1e21_V_per_m2": -2.91, "asymmetry": 0.49}, "C2": {"Vzz_1e21_V_per_m2": 4.14, "asymmetry": 0.34}, "C3": {"Vzz_1e21_V_per_m2": 3.65, "asymmetry": 0.41}, "N1": {"Vzz_1e21_V_per_m2": -5.62, "asymmetry": 0.99, "isotope": "14N", "quadrupole_coupling_size_MHz": 2.78, "highest_NQR_line_MHz": 2.77}, "N2": {"Vzz_1e21_V_per_m2": -9.59, "asymmetry": 0.44, "isotope": "14N", "quadrupole_coupling_size_MHz": 4.74, "highest_NQR_line_MHz": 4.08}, "N3": {"Vzz_1e21_V_per_m2": -4.87, "asymmetry": 0.78, "isotope": "14N", "quadrupole_coupling_size_MHz": 2.41, "highest_NQR_line_MHz": 2.27}, "N4": {"Vzz_1e21_V_per_m2": -9.04, "asymmetry": 0.67, "isotope": "14N", "quadrupole_coupling_size_MHz": 4.47, "highest_NQR_line_MHz": 4.1}, "N5": {"Vzz_1e21_V_per_m2": 9.8, "asymmetry": 0.45, "isotope": "14N", "quadrupole_coupling_size_MHz": 4.84, "highest_NQR_line_MHz": 4.18}, "N6": {"Vzz_1e21_V_per_m2": 1.53, "asymmetry": 0.83, "isotope": "14N", "quadrupole_coupling_size_MHz": 0.756, "highest_NQR_line_MHz": 0.725}, "N7": {"Vzz_1e21_V_per_m2": 4.72, "asymmetry": 0.52, "isotope": "14N", "quadrupole_coupling_size_MHz": 2.33, "highest_NQR_line_MHz": 2.05}, "H1": {"Vzz_1e21_V_per_m2": 2.75, "asymmetry": 0.07, "isotope": "2H", "quadrupole_coupling_size_MHz": 0.19, "highest_NQR_line_MHz": 0.146}, "H2": {"Vzz_1e21_V_per_m2": 2.6, "asymmetry": 0.08, "isotope": "2H", "quadrupole_coupling_size_MHz": 0.179, "highest_NQR_line_MHz": 0.138}, "H3": {"Vzz_1e21_V_per_m2": 2.65, "asymmetry": 0.08, "isotope": "2H", "quadrupole_coupling_size_MHz": 0.183, "highest_NQR_line_MHz": 0.141}, "H4": {"Vzz_1e21_V_per_m2": 2.6, "asymmetry": 0.06, "isotope": "2H", "quadrupole_coupling_size_MHz": 0.18, "highest_NQR_line_MHz": 0.137}, "H5": {"Vzz_1e21_V_per_m2": 2.64, "asymmetry": 0.06, "isotope": "2H", "quadrupole_coupling_size_MHz": 0.183, "highest_NQR_line_MHz": 0.14}, "Cl": {"Vzz_1e21_V_per_m2": 13.0, "asymmetry": 0.05, "isotope": "35Cl", "quadrupole_coupling_size_MHz": 25.7, "highest_NQR_line_MHz": 12.9}}}, "structure": {"cell": {"a": 15.369, "b": 6.661, "c": 6.896, "beta": 90.61}, "sites": [["Cu", "2a", 0, 0, 0], ["C", "4e", 0.1232, 0.1565, 0.501], ["C", "4e", 0.2505, 0.5725, 0.9453], ["C", "4e", 0.3378, 0.5642, 0.0502], ["N", "4e", 0.1118, 0.1474, 0.9888], ["N", "4e", 0.1892, 0.0656, 0.9403], ["N", "4e", 0.206, 0.1195, 0.4596], ["N", "4e", 0.2463, 0.2053, 0.9217], ["N", "4e", 0.3748, 0.7319, 0.5328], ["N", "4e", 0.4449, 0.7038, 0.6131], ["N", "4e", 0.4904, 0.1574, 0.8196], ["H", "4e", 0.076, 0.0439, 0.5393], ["H", "4e", 0.2076, 0.6851, 1.0075], ["H", "4e", 0.2587, 0.607, 0.7918], ["H", "4e", 0.33, 0.5242, 0.2026], ["H", "4e", 0.3808, 0.0459, 0.4828], ["Cl", "4e", 0.0585, 0.7185, 0.7244]], "relaxed_in": "r²SCAN+rVV10", "starting_structure": "a measured one from the Crystallography Open Database"}, "ground_state": {"method": "r²SCAN+rVV10", "program": "dft", "energy_above_hull_meV_per_atom": 397, "magnetic_order": "ferromagnetic", "kind_of_order_is_decided_in_this_method": false}, "notes_on_the_results": {"notes": ["Among the atoms of Cu, Vzz lies along 2 different directions.", "By Löwdin's projections, Cu's d orbitals hold 9.36 electrons, and dxy + dx²−y² − (dxz + dyz)/2 − dz² is −0.53, with z along the axis of Vzz. These counts move charge from anions to cations, so they compare only between sites with like neighbours, and to about 0.03 electron. A positive imbalance makes Vzz more positive, but uneven p orbitals, which aren't counted, often outweigh it.", "Where the asymmetry is near 1, Vzz's sign and axis say little.", "The remaining notes are on the crystal's structure and ground state.", "Its volume ends 6% smaller than in the measured structure from which it began. The calculation leaves out thermal and zero-point expansion.", "The magnetic order is undecided, since the lowest states are too close to rank with confidence."]}, "run_times": {"this_property": ["r²SCAN+rVV10 single point with electric field gradients (66 atoms, 60 k-points, spin-polarised): 2.2 min on 16 vCPUs (Intel Xeon).", "r²SCAN+rVV10 single point (66 atoms, 60 k-points, spin-polarised): 49 s on 16 vCPUs (AMD EPYC).", "Together these used 49 vCPU-minutes."]}}